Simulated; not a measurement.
{"formula": "La2AuSn", "space_group": "P2_1/m", "property": "magnetic ground state among collinear orders", "method": {"name": "r²SCAN", "program": "dft", "known_error": "On metals with no moment on V to Ni or in an f shell in our tests, it told rightly whether a magnet has a net moment or is an antiferromagnet in 4 of 7, gave moments to 7 of 18 that have no magnetic order, and made weak magnets' moments several times too large. Its competing phases and elements may have used any of our builds. Put on one zero, their energies agreed within 0.13 meV per atom in nine of ten, but about one magnetic run in fifty ended in another state."}, "notes": ["The moments are spins alone, and a site's is that within a sphere whose radius is about 0.4 of its atom's shortest bond.", "A label such as La1 counts that element's sites, in the structure's order.", "The values with spin–orbit coupling rest on a further run, with no atom moved and the spins started along c. All the others leave it out.", "The polarisation is averaged over about 0.1 eV."], "caution": "Some of these results are doubtful; see the notes after them.", "structure": {"cell": {"a": 6.432, "b": 4.61, "c": 8.777, "beta": 110.72}, "sites": [["La", "2e", 0.2167, 0.25, 0.4398], ["La", "2e", 0.2212, 0.25, 0.9162], ["Au", "2e", 0.6645, 0.25, 0.2953], ["Sn", "2e", 0.6657, 0.25, 0.7921]], "relaxed_in": "r²SCAN", "starting_structure": "a calculated one from the Alexandria database"}, "values": {"magnetic_order": "ferromagnetic", "kind_of_order_is_decided_in_this_method": false, "net_moment_μB_per_formula_unit": 0.65, "magnetisation_T": 0.062, "site_moments_μB": {"La1": 0.11, "La2": 0.11}, "spin_polarisation_at_fermi_level_percent": 29, "with_spin_orbit": {"net_spin_moment_μB_per_formula_unit": 0.48}, "without_it_on_the_same_k_points": {"net_spin_moment_μB_per_formula_unit": 0.6}, "list_of_orders": [{"order": "parallel spins", "energy_meV_per_magnetic_atom": 0}, {"order": "no moments", "energy_meV_per_magnetic_atom": 5.2}]}, "ground_state": {"method": "r²SCAN", "program": "dft", "energy_above_hull_meV_per_atom": 45}, "notes_on_the_results": {"notes": ["By their coarse meshes of k-points, the list's energies can be several meV off.", "The magnetic order is undecided, since the lowest states are too close to rank with confidence. One of them has no moments, and the values are for another. DFT often gives a metal weak moments that the real one lacks, so this one's may not be real.", "No state is clearly lower than this one, of those found from seven collinear starts. The list's distances and energies, per La, are from rougher runs with fewer k-points, on the structure relaxed from parallel spins. With the two compared states relaxed and with the full k-points, the best other state lies 1.6 meV per La higher. One rougher run, whose opposed spins are slight within the atomic spheres, ended 3.1 meV per La above parallel spins, and isn't counted among the other states."]}}